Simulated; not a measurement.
{"formula": "Mn3Sb2O4I4", "space_group": "Cmce", "property": "electronic permittivity and Born charges", "method": {"name": "HSE06 perturbation theory, with the ions held, on the structure from r²SCAN+U+rVV10 (U = 1.7 eV on Mn), in its magnetic order and averaged over that order's domains", "program": "dft", "known_error": "In our tests of HSE06 on 15 magnetic insulators, beside four in which it gave no value or didn't finish, the electronic permittivity was typically 6% from the measured one, and no crystal's mean error was much over 10%, except in two compounds of Eu, whose values were 20 and 51% too high, but no tested crystal was made of layers or chains."}, "notes": ["The indices and the reflectance, at normal incidence, hold well below the gap and above the vibrations, and the polarisability is by Clausius and Mossotti's relation. A single permittivity is a mean over directions, and the single index and the reflectance follow from the mean electronic permittivity. The principal indices are listed lowest first, and the birefringence is their spread.", "Tensors have x along a and y in the plane of a and b, and a Born tensor is that of the atom at its site's listed position, with a row for each direction of the field. An element's sites are numbered in the structure's order.", "The structure's stability wasn't tested in HSE06.", "The values leave out spin–orbit coupling.", "The remaining notes are on the crystal's structure and ground state.", "In our tests on oxides, the gap in r²SCAN with a U missed measured ones by 0.5 eV on average, and was about as often too wide as too narrow.", "r²SCAN+U+rVV10 can choose the wrong magnetic order, or give one to a crystal that really has none."], "caution": "Some of these results are doubtful; see the notes after them.", "values": {"electronic_permittivity": 4.45, "refractive_index": 2.11, "principal_refractive_indices": [2.044, 2.079, 2.205], "birefringence": 0.161, "reflectance_below_the_gap": 0.127, "electronic_polarisability_Å3_per_formula_unit": 42.3, "electronic_permittivity_tensor": [[4.86, 0, 0], [0, 4.18, 0], [0, 0, 4.32]], "born_charges_e": [{"site": "Mn1", "mean": 2.51, "tensor": [[2.8, 0, 0], [0, 1.99, -0.1], [0, -0.1, 2.73]]}, {"site": "Mn2", "mean": 2.49, "tensor": [[2.84, 0, 0.24], [0, 1.98, 0], [-0.05, 0, 2.65]]}, {"site": "Sb", "mean": 3.44, "tensor": [[3.77, 0, 0], [0, 3.1, -0.33], [0, -0.88, 3.46]]}, {"site": "O1", "mean": -2.27, "tensor": [[-2.8, 0, 0], [0, -2.22, -0.65], [0, -1.57, -1.79]]}, {"site": "O2", "mean": -2.29, "tensor": [[-2.24, 0, 0], [0, -1.34, -0.67], [0, -1.03, -3.3]]}, {"site": "I1", "mean": -1.17, "tensor": [[-0.94, 0, 0], [0, -1.34, -0.2], [0, -0.23, -1.22]]}, {"site": "I2", "mean": -1.46, "tensor": [[-2.04, 0, 0], [0, -1.17, 0.06], [0, 0.13, -1.17]]}]}, "structure": {"cell": {"a": 6.504, "b": 13.604, "c": 14.974}, "sites": [["Mn", "4a", 0, 0, 0], ["Mn", "8e", 0.25, 0.0115, 0.25], ["Sb", "8f", 0, 0.1012, 0.4449], ["O", "8d", 0.3082, 0, 0], ["O", "8f", 0, 0.0378, 0.3281], ["I", "8f", 0, 0.1335, 0.8417], ["I", "8f", 0, 0.1676, 0.1258]], "relaxed_in": "r²SCAN+U+rVV10 (U = 1.7 eV on Mn)", "starting_structure": "a calculated one from the Materials Project"}, "ground_state": {"method": "r²SCAN+U+rVV10", "program": "dft", "energy_above_hull_meV_per_atom": 0, "magnetic_order": "antiferromagnetic"}, "notes_on_the_results": {"notes": ["Those differ slightly, which adds to the error of any difference between the runs, and can by itself fail a check.", "The field's k-mesh was a little too coarse. So HSE06's response is corrected by half of the change that PBEsol+U shows from that mesh to a converged one, since HSE06's electronic permittivity changed by about that share in our tests. Uncorrected, the mean electronic permittivity is 4.42.", "Light that passes straight through the layers has indices of 2.079 and 2.205, which differ by 0.126."]}, "run_times": {"this_property": ["HSE06 single point (26 atoms, 12 k-points, spin-polarised): 1.9 min on 16 vCPUs (Intel Xeon).", "HSE06 DFPT permittivity and Born charges with their ground state (26 atoms, 12 k-points, spin-polarised): 91 min on 32 vCPUs (Intel Xeon).", "PBEsol+U single point (26 atoms, 16 k-points, spin-polarised): 29 s on 4 vCPUs (AMD EPYC).", "PBEsol+U single point (26 atoms, 80 k-points, spin-polarised): 32 s on 16 vCPUs (AMD EPYC).", "PBEsol+U single point with band energies, 3 runs (26 atoms, 80 k-points, spin-polarised): from 1.7 min (bands at 38 k-points) to 2.7 min (bands at 56 k-points) on 16 vCPUs (Intel Xeon), summing to 7.0 min.", "PBEsol+U DFPT permittivity and Born charges with their ground state (26 atoms, 12 k-points, spin-polarised): 11 min on 16 vCPUs (Intel Xeon).", "PBEsol+U DFPT permittivity and Born charges with their ground state (26 atoms, 24 k-points, further k-points of its own for the field's response, spin-polarised): 4.2 min on 16 vCPUs (Intel Xeon).", "Together these used 55 vCPU-hours."]}}